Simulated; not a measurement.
{"formula": "Y8P3Se4S", "space_group": "R-3m", "property": "plasma frequency and Fermi velocity", "method": {"name": "r²SCAN", "program": "The DFT code and BoltzTraP2 26.3.1", "known_error": "In our tests on 28 metals, its plasma frequencies missed the measured ones by 13% in the median and were mostly too high, most of all in the magnets Fe and FeSn, at 1.7 and 2.6 times the measured."}, "notes": ["BoltzTraP2 interpolated the bands from 9224 irreducible k-points. The sums over the Fermi surface are at 300 K, without spin–orbit coupling. The plasma frequency is Drude's, unscreened. All electrons are taken to have one mean free path λ, which isn't calculated. Correlations that make electrons heavier are left out."], "values": {"plasma_frequency_eV": 3.84, "rms_fermi_velocity_1e5_m_per_s": 6.33, "resistivity_times_mean_free_path_1e-16_ohm_m2": 22.6, "lowest_plasma_frequency_eV": 3.23, "highest_plasma_frequency_eV": 4.11, "resistivity_times_mean_free_path_along_best_axis_1e-16_ohm_m2": 20.0, "resistivity_times_mean_free_path_along_worst_axis_1e-16_ohm_m2": 30.2}, "structure": {"cell": {"a": 8.018, "c": 20.042}, "sites": [["Y", "6c", 0, 0, 0.2424], ["Y", "18h", 0.1645, 0.8355, 0.0908], ["P", "9d", 0.5, 0, 0.5], ["Se", "3a", 0, 0, 0], ["Se", "9e", 0.5, 0, 0], ["S", "3b", 0, 0, 0.5]], "relaxed_in": "r²SCAN", "starting_structure": "a calculated one from the Alexandria database"}, "ground_state": {"method": "r²SCAN", "program": "dft", "energy_above_hull_meV_per_atom": 0, "magnetic_order": "none"}, "notes_on_the_results": {"notes": ["The plasma frequency is 4.11 eV in the ab plane and 3.23 along c, with a root mean square of 3.84. On their own k-mesh, these sums have 0.33 states per eV and atom at the Fermi level.", "The resistivity times λ is 20.0 × 10⁻¹⁶ Ω m² in the ab plane and 30.2 along c, with a harmonic mean of 22.6."]}, "run_times": {"this_property": ["r²SCAN single point with band energies, 21 runs (16 atoms, 5×5×5 k-mesh): from 10 s (bands at 32 k-points) to 86 s (bands at 1,318 k-points) on 16 vCPUs (AMD EPYC), summing to 18 min.", "BoltzTraP2, band interpolation and Boltzmann transport, 5 runs (16 atoms, 6 bands): from 4 s (189 irreducible k-points) to 10 s (1,156 irreducible k-points) on 4 vCPUs (AMD EPYC), summing to 29 s.", "BoltzTraP2, band interpolation and Boltzmann transport, 2 runs (16 atoms, 6 bands): 61 s (3,281 irreducible k-points) and 6.0 min (9,224 irreducible k-points) on 32 vCPUs (AMD EPYC).", "Together these used 8.5 vCPU-hours."]}}